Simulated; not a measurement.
{"formula": "VCo2Zn", "space_group": "Fm-3m", "property": "magnetic moments under pressure", "method": {"name": "r²SCAN, from cells of slightly less and more volume with the shape and atoms relaxed, at 0 K", "program": "dft", "known_error": "In our tests of r²SCAN on three strongly magnetic metals, the net moment's fall with pressure was within 12% of the measured one in two of them, but three times too small in YFe₂, and in 29 crystals whose d ln m/d ln V was 1 or more, another meta-GGA found no magnetic order in half, and typically differed by a factor of two in the rest."}, "notes": ["The remaining notes are on the crystal's structure and ground state.", "r²SCAN can give a metal moments that are too large, or that the real one lacks, and can choose the wrong order."], "caution": "The crystal's structure or ground state is in some doubt; see the notes after the results.", "structure": {"cell": {"a": 5.713}, "sites": [["V", "4a", 0, 0, 0], ["Co", "8c", 0.25, 0.25, 0.25], ["Zn", "4b", 0.5, 0.5, 0.5]], "relaxed_in": "r²SCAN", "starting_structure": "a calculated one from the Materials Project"}, "values": {"log_moment_slope_with_log_volume": 1.74, "hydrostatic_bulk_modulus_GPa": 186}, "ground_state": {"method": "r²SCAN", "program": "dft", "energy_above_hull_meV_per_atom": 0, "magnetic_order": "antiferromagnetic"}, "notes_on_the_results": {"notes": ["With 2% less and more volume (steps of 0.02 in ln V), and the shape and atoms relaxed, in the same magnetic order, the pressure changes by +3.90 and −3.55 GPa, which is a bulk modulus of 186 GPa.", "The integral of the spin density's size, which is 0.77 μB per atom, changes by −3.51% when squeezed and by +3.44% when stretched, so d ln m/d ln V is 1.74.", "The remaining notes are on the crystal's structure and ground state.", "In its magnetic order, a distortion strains the crystal by up to 2.8%, which is averaged out in the structure that is given."]}, "run_times": {"this_property": ["r²SCAN relaxation in a fixed cell, 5 runs (8 atoms, 864 k-points, spin-polarised, 1 step): 13 to 16 s each on 16 vCPUs (AMD EPYC), summing to 75 s."]}}